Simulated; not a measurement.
{"formula": "SrIr6SiSb3", "space_group": "P-6m2", "property": "Mössbauer parameters", "of": {"nucleus": "193Ir"}, "method": {"name": "r²SCAN", "program": "dft", "known_error": "These runs use's own PAW data, which differ from the ground state's."}, "notes": ["Spin–orbit coupling is left out, which can move the gradients at and beside Ir and Sb. In our tests it moved some heavy elements' by next to nothing, and Bi's in Bi₂Se₃ by over half."], "caution": "Some of these results are doubtful; see the notes after them.", "values": {"sites": {"Ir1": {"isomer_shift_mm_per_s": -1.52, "quadrupole_splitting_mm_per_s": -0.65, "Vzz_1e21_V_per_m2": -4.11, "asymmetry": 0.45, "Vzz_axis": "along c"}, "Ir2": {"isomer_shift_mm_per_s": -1.3, "quadrupole_splitting_mm_per_s": -0.76, "Vzz_1e21_V_per_m2": -4.54, "asymmetry": 0.73, "Vzz_axis": "at right angles to c"}}, "mean_isomer_shift_mm_per_s": -1.41}, "structure": {"cell": {"a": 7.478, "c": 4.003}, "sites": [["Sr", "1a", 0, 0, 0], ["Ir", "3j", 0.5212, 0.4788, 0], ["Ir", "3k", 0.2103, 0.7897, 0.5], ["Si", "1c", "1/3", "2/3", 0], ["Sb", "3k", 0.809, 0.191, 0.5]], "relaxed_in": "r²SCAN", "starting_structure": "a calculated one from the Open Quantum Materials Database"}, "ground_state": {"method": "r²SCAN", "program": "dft", "energy_above_hull_meV_per_atom": 102, "magnetic_order": "none"}, "notes_on_the_results": {"notes": ["The parameters are for atoms at rest. Velocities are for the γ ray of 73 keV. The splitting has the sign of eQVzz, for the ground level's tabulated quadrupole moment Q of +751 mb (Stone, IAEA, INDC(NDS)-0833, 2021). A site's number counts its element's sites in the structure's order.", "At Ir1, a coarser mesh of k-points changes the quadrupole splitting by 0.04 mm/s.", "By Löwdin's projections in the DFT code, Ir1's d orbitals hold 8.19 electrons, and dxy + dx²−y² − (dxz + dyz)/2 − dz² is +0.05, with z along the axis of Vzz; Ir2's d orbitals hold 8.16 electrons, and dxy + dx²−y² − (dxz + dyz)/2 − dz² is +0.12, with z along the axis of Vzz. These counts move charge from anions to cations, so they compare only between sites with like neighbours, and to about 0.03 electron. A positive imbalance makes Vzz more positive, but uneven p orbitals, which aren't counted, often outweigh it.", "The isomer shift is against Ir metal, from the density at the nucleus by a straight line that is fitted to the measured shifts of 7 sites. So few sites make the known error itself unsure, and five of them are complex ions, which we calculated in salts of our own choice."]}, "run_times": {"this_property": ["r²SCAN single point with electric field gradients (11 atoms, 1,296 k-points): 2.4 min on 4 vCPUs (Intel Xeon).", "r²SCAN single point with electric field gradients on a coarser k-mesh as a check (11 atoms, 588 k-points): 18 s on 4 vCPUs (Intel Xeon).", "r²SCAN single point (11 atoms, 588 k-points): 78 s on 4 vCPUs (Intel Xeon).", "Together these used 16 vCPU-minutes."]}}